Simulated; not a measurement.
{"title": "A matched pair for the selective deposition of SiO₂: Si(NCO)₄, with SiMe₃(NMe₂) as the inhibitor, on Ru(0001) and on SiO₂", "precursor": "Si(NCO)₄ [tetrakis(isocyanato)silane]", "inhibitor": "SiMe₃(NMe₂) [(dimethylamino)trimethylsilane]", "co-reactant": "H₂O [water]", "series": ["Selective deposition: Si(NCO)₄ [tetrakis(isocyanato)silane], after SiMe₃(NMe₂) [(dimethylamino)trimethylsilane], on two surfaces. The first is each member in turn, and the second is amorphous SiO₂ with 4.1 OH per nm²", "Selective deposition: each precursor, after SiMe₃(NMe₂) [(dimethylamino)trimethylsilane], on two surfaces. The first is bare Ru(0001), and the second is amorphous SiO₂ with 4.1 OH per nm²"], "method": "Plane-wave PAW DFT, on periodic slabs. Learned potentials quenched any glass and proposed the poses and paths, and r²SCAN+rVV10 refined the lowest, so it gives the structures, bond lengths and charges. The other functionals' energies are single points on those structures, with hybrids only where the slab has a gap. A lower pose or path may exist, and only a few sorts of first reaction were searched. On a layer those were up to three sorts at what is left of the surface, and one attack on the inhibitor.", "known_errors": "Such calculations failed our test of whether they predict a measured selectivity. A kinetic rule, which we fixed beforehand, turned their energies into a call of growth on one surface, on the other, or with no selectivity. It was right for 22 of 50 published cases (44%), where always saying “no selectivity” is right for 25. Of the 25 selective cases it got 6 and had 3 backwards, and it called 9 of the other 25 selective. Where all the functionals agreed it was right for 19 of 38. On 24 further cases it got 11, as does that same guess. This tests the slabs, the energies and that rule together, and says nothing of any one energy's accuracy. The simpler comparisons of rates that are given here weren't tested themselves, and neither they nor the methods' agreement should be read as a forecast of whether or where a film grows. Each surface is one small, ideal patch, which is taken to stay as it is. A rate is that of the most reactive site that was found, however scarce, so a face with few such sites can seem as reactive as one with many. Steps, grain boundaries, dirt, later reactions, the precursor's decomposition in the gas and the growth of nuclei are left out, so a ratio of first steps' rates isn't a film's selectivity. This method's transition states missed our check against measurements: r²SCAN+rVV10 put 18 of 19, mostly of small molecules on silicon and metals, lower against the gas than experiments do, and was off by 0.38 eV on average (76% of their mean size, or 3.7 decades in a rate at 250 °C), and rev-vdW-DF2 by 0.30 eV (59%). A second check judged r²SCAN+rVV10's mean errors by pass marks that we fixed beforehand. Its measurements are mostly of small molecules, and its desorptions mostly of weakly bound ones, near 200 K. The 55 free-energy barriers to desorption from metals were 22% off, mostly too high, which passes, but is no better than guessing one value for all (rev-vdW-DF2 was 30% off, mostly too low, and misses). Without Au and Ag r²SCAN+rVV10's error is 32%, which would miss. The 31 on bare oxides and graphite were 18% off, which passes (rev-vdW-DF2 was 29% off, and misses). The 20 prefactors of desorption were 1.5 decades off, mostly too high, which only just passes, but is no better than guessing one value for all. The 16 free-energy barriers to a first reaction on metals were 26% off, mostly too low, which misses (rev-vdW-DF2 was 26% off, mostly too low, and misses). The 14 free-energy barriers to a layer's decomposition on metals were 51% off, mostly too high, which misses, and is no better than guessing one value for all (rev-vdW-DF2 was 50% off, and misses). The worst was four times too high, in a perfect layer that left its fragments no free site, and 3 more layers gave no value. The 10 chances that a precursor reacts at a collision were 4.2 decades off, too high in 8, which misses, and is no better than guessing one value for all (rev-vdW-DF2 was 4.0 decades off, too high in 8, and misses). About half of those references are our estimates from the dose that saturates a face, whereas the calculation is for its best site. The 12 chances that H₂ or CH₄ reacts at a collision with a metal were 1.6 decades off, too high in 12, which passes (rev-vdW-DF2 was 1.0 decades off, too high in 10, and passes). The 43 full layers' densities were 27% off, which misses. On metals the outcome was right for 42 of 43 molecules that react on heating, and 18 of 27 that leave whole, which misses. Another 5 of its slowest cases hadn't ended. No rate was checked for a precursor of Mo, Ru or Hf, on a native oxide, or for any precursor on a layer. The SiO₂ slab isn't in its lowest form. The values here count from the slab as it was prepared, unless they say otherwise.", "definitions": "Energies are electronic ones, in eV, with no zero-point term. A binding energy, a top and a reaction energy count from the surface and the molecule apart, and are negative where they lie lower. A reaction's top is its highest saddle, or what stands in for one, and its products may lie higher still. Its barrier is that top above the whole molecule's bound state, as it's given. No barrier was searched between that state and the gas or a path's start, so the desorption barrier is taken as the binding's size. A reaction's values are those of the site where its path was followed, and its product may lie lower at another. A table of the fastest reaction's rates takes each method's own fastest at each temperature. But on a layer each reaction's way in from the gas was followed too, and gives the top where it's the harder step. A layer's loss counts from the intact layer, with any co-reactant apart. It's that of one of the better-held molecules, so a weaker one may go sooner, and the last ones later. A method that has no value for it is given r²SCAN+rVV10's in the fates. Those and the uptakes are a freshly dosed layer's, before any co-reactant. A star marks what is bound to the surface, and ·H a molecule or ligand that has taken up a hydrogen.", "rates": {"about": "Rates are by transition-state theory, from each named method's energies on r²SCAN+rVV10's structures, with a value for each temperature. The spread is the range of the methods' logarithms. rev-vdW-DF2 and optB88-vdW are close kin, so their agreement shows little. Gases are ideal, with their translation, rigid rotation, symmetry number and spin. Calculated vibrations are r²SCAN+rVV10's harmonic ones, of the whole molecule and of the surface's light atoms that it engages. A small imaginary one counts as real, and any under 50 cm⁻¹ is raised to that. Estimated vibrations come from a rule of ours, which turns a gas's rigid motions into soft vibrations and is fitted to calculated ones, so their prefactors are only typical ones. On 919 calculated states, most of them outside that fit, it misses the free energy's thermal part by 12% on average (about 13-fold in a rate at 280 °C), and by far more with bulky ligands, so it's shifted to match a like calculated state where there is one. For a bulky precursor that is bonded or reacting on an insulator's layer, that shift instead comes from fits of ours to how tightly its structure is held, made on about 4,000 calculated states. With each face left out in turn, they miss those states' thermal part by 5% on average (about threefold in a rate at 250 °C). They're less sure in the most crowded states, and at a top that is no saddle. On a conductor's layer the same fits are used, and are less sure, since they were made on insulators. They're corrected there by half of their mean miss on the clean face, for that precursor or else for others. Every site is taken to cover 0.2 nm², to match the calculated one, to ignore its neighbours and to trap each molecule that strikes it while it's empty. Desorption follows from that by detailed balance. “At once” marks a constant over kT/h, about 10¹³ s⁻¹, where this theory fails and no spread is given. A reaction's rate is how fast an unreacted site is converted for good, if that were its only reaction. A product can fall back until its by-product leaves, or until a further step uses it up, which is assumed to take a second. Only the time that a site spends unreacted is counted, so a rate can exceed that step's. A layer's group that leaves as a molecule counts as lost only once it's in the gas. An H atom that splits off an arriving molecule on a metal is assumed not to return. The rate includes the wait for a molecule, so it can't exceed the collisions, and methods that all reach that limit may still differ on the barrier. Tunnelling, other conformers and a weakly bound molecule's free gliding are left out, so the spread isn't the whole error. These are single steps on an ideal face, and not rates of growth.", "celsius": [150, 250, 350], "pressures_Pa": {"precursor": 10, "inhibitor": 100, "co-reactant": 100}}, "surfaces": {"Ru(0001)": {"is": "bare Ru(0001)", "work_function_eV": {"r²SCAN+rVV10": 5.15}}, "SiO₂": {"is": "amorphous SiO₂ with 4.1 OH per nm²", "note": "This is one patch of 1.5 nm² of one glass, whose sites differ from each other and from other patches'. It has strained small rings, and hollows about 5 Å deep.", "its_form_here": "These are the values of another form of the surface, 0.02 eV below the prepared one in r²SCAN+rVV10, to which it relaxed once a molecule was taken off.", "slab's_band_edges_from_the_vacuum_eV": {"r²SCAN+rVV10": {"highest_filled": -7.92, "lowest_empty": -1.73}, "HSE06-D3(BJ)": {"highest_filled": -8.87, "lowest_empty": -1.55}}}}, "precursor_on_the_clean_surfaces": {"Ru(0001)": {"cell": "1.01 nm², 64 atoms before the gas, 3×3 k-points and 540 eV", "whole_molecule": {"held_by": "4 bonds between its C and the face's Ru, 4 bonds between its N and the face's Ru and 1 bond between its O and the face's Ru", "shortest_distances_Å": {"its C to the face's Ru": 2.02, "its N to the face's Ru": 2.11, "its O to the face's Ru": 2.2}, "its_most_stretched_bond": "C–N, by 17%", "bader_charge_of_the_bound_molecule_e": -1.58, "binding_energy_eV": {"r²SCAN+rVV10": -2.86, "rev-vdW-DF2": -2.38, "optB88-vdW": -2.28, "spread": "0.58 eV (20%)"}, "vibrations": "calculated", "desorption": {"log10_prefactor_per_second_at_250_C": 23.0, "log10_rate_constant_per_second": {"r²SCAN+rVV10": [-11.5, -4.9, -0.5], "rev-vdW-DF2": [-5.8, -0.3, 3.4], "optB88-vdW": [-4.6, 0.7, 4.3], "spread": [6.9, 5.6, 4.8]}}}, "fastest_reaction_by_r²SCAN+rVV10_at_250_C": {"equation": "Si(NCO)₄ → Si(NCO)₃* + NCO*", "doubts": ["Some of these results are doubtful; see the notes after them."], "sort": "scission of its Si–NCO bond", "lengths_at_its_top_Å": {"Si–N, parting": 2.09}, "bader_charge_of_the_gas's_atoms_at_its_end_e": -1.35, "vibrations": "calculated", "log10_prefactor_per_second_at_250_C": 13.1, "notes_on_the_results": {"doubts": ["By r²SCAN+rVV10 at 250 °C its product mostly falls back, so its rate rests on the assumed further step, and would be higher if that is quicker, as when its parts move apart on the metal or one of them desorbs.", "Another proposed path, which might be lower, came to nothing in DFT.", "Its reaction energy is that of a lower form of the product, to which no way was calculated."]}}}, "SiO₂": {"cell": "1.45 nm², 101 atoms before the gas, 1×1 k-points and 540 eV", "whole_molecule": {"held_by": "2 hydrogen bonds between its O and the face's H", "shortest_distances_Å": {"its O to the face's H": 1.94}, "bader_charge_of_the_bound_molecule_e": 0.0, "binding_energy_eV": {"r²SCAN+rVV10": -1.14, "rev-vdW-DF2": -0.95, "optB88-vdW": -1.31, "HSE06-D3(BJ)": -1.2, "ωB97M-V": -1.2, "spread": "0.36 eV (32%)"}, "vibrations": "calculated", "desorption": {"log10_prefactor_per_second_at_250_C": 19.9, "log10_rate_constant_per_second": {"r²SCAN+rVV10": [7.5, 9.9, 11.5], "rev-vdW-DF2": [9.8, 11.8, 13.1], "optB88-vdW": [5.5, 8.2, 10.1], "HSE06-D3(BJ)": [6.9, 9.4, 11.0], "ωB97M-V": [6.9, 9.4, 11.0], "spread": [4.3, 3.6, 3.0]}}}, "fastest_reaction_by_r²SCAN+rVV10_at_250_C": {"equation": "O–H* + Si(NCO)₄ → O–Si(NCO)₃* + HNCO", "sort": "exchange of its NCO with the face's O–H", "lengths_at_its_top_Å": {"O–H, parting": 1.14, "Si–N, parting": 1.82, "H–N, forming": 1.34, "Si–O, forming": 1.8}, "reaction_energy_with_the_by_product_in_the_gas_eV": {"r²SCAN+rVV10": -0.47, "rev-vdW-DF2": -0.39, "optB88-vdW": -0.56, "HSE06-D3(BJ)": -0.48, "ωB97M-V": -0.51, "spread": "0.17 eV (36%)"}, "desorption_barrier_of_the_by_product_eV": {"r²SCAN+rVV10": 0.59, "rev-vdW-DF2": 0.52, "optB88-vdW": 0.6, "HSE06-D3(BJ)": 0.58, "ωB97M-V": 0.55, "spread": "0.08 eV (14%)"}, "vibrations": "calculated", "log10_prefactor_per_second_at_250_C": 12.1}}}, "inhibitor_on_the_clean_surfaces": {"Ru(0001)": {"cell": "1.01 nm², 64 atoms before the gas, 3×3 k-points and 510 eV", "whole_molecule": {"held_by": "1 bond between its N and the face's Ru", "shortest_distances_Å": {"its N to the face's Ru": 2.35}, "its_most_stretched_bond": "Si–N, by 5%", "bader_charge_of_the_bound_molecule_e": 0.03, "binding_energy_eV": {"r²SCAN+rVV10": -1.45, "rev-vdW-DF2": -1.1, "optB88-vdW": -1.15, "spread": "0.35 eV (24%)"}, "vibrations": "calculated", "desorption": {"log10_prefactor_per_second_at_250_C": 18.7, "log10_rate_constant_per_second": {"r²SCAN+rVV10": [1.7, 5.0, 7.2], "rev-vdW-DF2": [5.9, 8.4, 10.0], "optB88-vdW": [5.3, 7.9, 9.6], "spread": [4.2, 3.4, 2.8]}}}, "fastest_reaction_by_r²SCAN+rVV10_at_250_C": {"equation": "SiMe₃(NMe₂) → C₅H₁₄NSi* + H*, by C–H scission", "doubts": ["Some of these results are doubtful; see the notes after them."], "sort": "scission of one of its C–H bonds", "lengths_at_its_top_Å": {"C–H, parting": 1.45}, "bader_charge_of_the_gas's_atoms_at_its_end_e": -0.6, "vibrations": "calculated", "log10_prefactor_per_second_at_250_C": 12.0, "notes_on_the_results": {"doubts": ["Its reaction energy is that of a lower form of the product, to which no way was calculated."]}}, "other_reactions": [{"equation": "SiMe₃(NMe₂) → SiMe₃* + NMe₂*", "doubts": ["Some of these results are doubtful; see the notes after them."], "notes_on_the_results": {"doubts": ["No path was found.", "On its path the molecule comes near its periodic image, so the values include that contact.", "Its reaction energy is that of a lower form of the product, to which no way was calculated."]}}]}, "SiO₂": {"cell": "1.45 nm², 101 atoms before the gas, 1×1 k-points and 540 eV", "whole_molecule": {"held_by": "1 hydrogen bond between its N and the face's H", "shortest_distances_Å": {"its N to the face's H": 1.61}, "its_most_stretched_bond": "Si–N, by 3%", "bader_charge_of_the_bound_molecule_e": 0.12, "binding_energy_eV": {"r²SCAN+rVV10": -1.08, "rev-vdW-DF2": -1.06, "optB88-vdW": -1.3, "HSE06-D3(BJ)": -1.18, "ωB97M-V": -1.06, "spread": "0.24 eV (22%)"}, "vibrations": "calculated", "desorption": {"log10_prefactor_per_second_at_250_C": 18.4, "log10_rate_constant_per_second": {"r²SCAN+rVV10": [6.5, 8.8, 10.3], "rev-vdW-DF2": [6.8, 9.0, 10.5], "optB88-vdW": [4.0, 6.7, 8.6], "HSE06-D3(BJ)": [5.4, 7.9, 9.6], "ωB97M-V": [6.9, 9.1, 10.6], "spread": [2.9, 2.4, 2.0]}}}, "fastest_reaction_by_r²SCAN+rVV10_at_250_C": {"equation": "O–H* + SiMe₃(NMe₂) → O–SiMe₃* + HNMe₂", "doubts": ["Some of these results are doubtful; see the notes after them."], "sort": "exchange of its NMe₂ with the face's O–H", "lengths_at_its_top_Å": {"O–H, parting": 2.16, "H–N, forming": 1.02, "Si–O, forming": 1.93}, "reaction_energy_with_the_by_product_in_the_gas_eV": {"r²SCAN+rVV10": -0.99, "rev-vdW-DF2": -0.92, "optB88-vdW": -1.02, "HSE06-D3(BJ)": -1.01, "ωB97M-V": -1.0, "spread": "0.10 eV (10%)"}, "desorption_barrier_of_the_by_product_eV": {"r²SCAN+rVV10": 0.51, "rev-vdW-DF2": 0.47, "optB88-vdW": 0.66, "HSE06-D3(BJ)": 0.54, "ωB97M-V": 0.54, "spread": "0.19 eV (37%)"}, "vibrations": "calculated", "log10_prefactor_per_second_at_250_C": 12.1, "notes_on_the_results": {"doubts": ["An approximate top stands in for its transition state, so its rate is rough.", "Its top is a saddle that a separate search of ours found, and wasn't converged again here."]}}}}, "inhibitor_layers": {"Ru(0001)": {"form": "a layer of SiC₅H₁₄N from SiMe₃(NMe₂), held by C–Ru and N–Ru bonds (SiMe₃(NMe₂) → SiC₅H₁₄N* + ½ H₂)", "molecules_in_the_cell": 3, "molecules_per_nm2": 1.9, "height_Å": 5.4, "bonds_to_the_face": {"C–Ru": {"for_each_molecule": 3.0, "mean_Å": 2.33}, "N–Ru": {"for_each_molecule": 1.0, "mean_Å": 2.34}}, "share_of_the_face_hidden_from_above": 0.8, "widest_opening_from_above_Å": 1.8, "widest_opening_with_one_missing_Å": 7.6, "energy_of_adding_the_first_eV": {"r²SCAN+rVV10": -1.65, "rev-vdW-DF2": -1.35, "optB88-vdW": -1.29, "spread": "0.36 eV (22%)"}, "loss_by_heat": {"equation": "C₅H₁₄NSi* → CH₂* + C₄H₁₂NSi*", "doubts": ["Only the scission of one of each molecule's Si–C bonds was searched. Its other bonds may part far sooner.", "Some of these results are doubtful; see the notes after them."], "vibrations": "calculated and estimated", "log10_rate_of_crossing_its_top_per_molecule_per_second": {"r²SCAN+rVV10": [10.1, 10.6, 11.0], "rev-vdW-DF2": [10.3, 10.8, 11.1], "optB88-vdW": [9.4, 10.1, 10.5], "spread": [0.9, 0.7, 0.6]}, "notes_on_the_results": {"doubts": ["By r²SCAN+rVV10 at 250 °C its product mostly falls back, so its rate of crossing is an upper limit on its decomposing by this path.", "Another proposed path, which might be lower, came to nothing in DFT.", "In C₅H₁₄NSi* → CH₂* + C₄H₁₂NSi* nothing was followed to the gas. Its products were reached by no joined path, and may still lie far above their lowest places. So the molecule may decompose nearly as fast as it crosses that top.", "Its reaction energy is that of a lower form of the product, to which no way was calculated."]}}, "loss_by_H₂O": {"equation": "C₅H₁₄NSi* + H₂O → SiMe₃(NMe₂) + OH*", "doubts": ["Some of these results are doubtful; see the notes after them."], "reaction_energy_with_the_by_product_in_the_gas_eV": {"r²SCAN+rVV10": 0.86, "rev-vdW-DF2": 0.68, "optB88-vdW": 0.64, "spread": "0.22 eV (26%)"}, "the_same_with_the_product_settled_to_a_lower_form_which_the_rates_do_not_use_eV": {"r²SCAN+rVV10": 0.73, "rev-vdW-DF2": 0.61, "optB88-vdW": 0.6, "spread": "0.13 eV (18%)"}, "vibrations": "calculated", "log10_rate_per_molecule_per_second": {"r²SCAN+rVV10": [-1.7, -0.8, -0.2], "rev-vdW-DF2": [-3.2, -2.1, -1.3], "optB88-vdW": [-2.2, -1.3, -0.6], "spread": [1.5, 1.3, 1.1]}, "notes_on_the_results": {"doubts": ["The layer is crowded, in that its weakest molecule gains 0.4 eV less than a lone one in r²SCAN+rVV10. Any one molecule's loss can relieve that, so a fast loss may only thin the layer."]}}}, "SiO₂": {"form": "a layer of SiC₃H₉ from SiMe₃(NMe₂), held by Si–O bonds, in place of some of the face's H (SiMe₃(NMe₂) + H* → SiC₃H₉* + C₂H₇N)", "molecules_in_the_cell": 4, "molecules_per_nm2": 2.8, "height_Å": 3.1, "bonds_to_the_face": {"Si–O": {"for_each_molecule": 1.0, "mean_Å": 1.67}}, "share_of_the_face_hidden_from_above": 0.79, "widest_opening_from_above_Å": 3.2, "widest_opening_with_one_missing_Å": 5.1, "face's_protons_left_in_the_cell": {"O–H": 2}, "energy_of_adding_the_first_eV": {"r²SCAN+rVV10": -1.06, "rev-vdW-DF2": -0.97, "optB88-vdW": -1.11, "HSE06-D3(BJ)": -1.12, "ωB97M-V": -1.06, "spread": "0.15 eV (14%)"}, "loss_by_heat": {"equation": "C₃H₉OSi* + H* → C₃H₁₀OSi", "doubts": ["Some of these results are doubtful; see the notes after them."], "reaction_energy_with_the_by_product_in_the_gas_eV": {"r²SCAN+rVV10": 2.16, "rev-vdW-DF2": 1.95, "optB88-vdW": 2.21, "HSE06-D3(BJ)": 2.31, "ωB97M-V": 2.17, "spread": "0.36 eV (17%)"}, "vibrations": "calculated and estimated", "log10_rate_per_molecule_per_second": {"r²SCAN+rVV10": [-5.6, -1.4, 1.1], "rev-vdW-DF2": [-3.7, -0.4, 1.9], "optB88-vdW": [-6.0, -1.5, 1.2], "HSE06-D3(BJ)": [-7.2, -2.5, 0.2], "ωB97M-V": [-5.7, -1.7, 0.8], "spread": [3.5, 2.1, 1.7]}, "notes_on_the_results": {"doubts": ["Its top has no imaginary vibration among the atoms that were moved, so it's very flat, or needs more of the face to move.", "A path with a saddle 0.28 eV lower was passed over, for its poorer product or its other stages.", "The step C₃H₉OSi* + H* → C₃H₁₀OSi uses up a cell's 2 remaining acidic H, so by itself it can take at most 2 of its 4 molecules, and only thins the layer.", "The layer is crowded, in that its weakest molecule gains 0.4 eV less than a lone one in r²SCAN+rVV10. Any one molecule's loss can relieve that, so a fast loss may only thin the layer."]}}, "loss_by_H₂O": {"equation": "C₃H₉Si* + H₂O → C₃H₁₀OSi + H*", "doubts": ["Some of these results are doubtful; see the notes after them."], "reaction_energy_with_the_by_product_in_the_gas_eV": {"rev-vdW-DF2": 0.29, "optB88-vdW": 0.51, "HSE06-D3(BJ)": 0.46, "ωB97M-V": 0.45}, "vibrations": "calculated", "log10_rate_per_molecule_per_second": {"rev-vdW-DF2": [-12.5, -9.8], "HSE06-D3(BJ)": [-14.0, -11.0, -9.0], "ωB97M-V": [-13.4, -10.5, -8.6]}, "notes_on_the_results": {"doubts": ["The layer is crowded, in that its weakest molecule gains 0.4 eV less than a lone one in r²SCAN+rVV10. Any one molecule's loss can relieve that, so a fast loss may only thin the layer."]}}}}, "precursor_on_a_full_layer": {"SiO₂": {"note": "These take the layer as given, though r²SCAN+rVV10 doesn't show it to stay at 350 °C.", "cell": "1.45 nm², with 149 atoms in the slab and its layer, 1×1 k-points and a cutoff of 540 eV", "whole_molecule": {"held_by": "hydrogen bonding of its O to the face's H", "shortest_distances_Å": {"its O to the face's H": 2.06}, "height_of_its_Si_above_the_undisturbed_layer's_highest_heavy_atom_Å": 0.3, "bader_charge_of_the_bound_molecule_e": -0.03, "binding_energy_eV": {"r²SCAN+rVV10": -0.79, "rev-vdW-DF2": -0.6, "optB88-vdW": -0.97, "HSE06-D3(BJ)": -0.77, "ωB97M-V": -0.87, "spread": "0.37 eV (47%)"}, "vibrations": "estimated", "desorption": {"log10_prefactor_per_second_at_250_C": 17.8, "log10_rate_constant_per_second": {"r²SCAN+rVV10": [9.7, 11.3, 12.3], "rev-vdW-DF2": [12.0, "at once", "at once"], "optB88-vdW": [7.5, 9.5, 10.8], "HSE06-D3(BJ)": [9.9, 11.5, 12.5], "ωB97M-V": [8.7, 10.5, 11.6], "spread": [4.5, null, null]}}}}}, "precursor_on_a_layer_with_one_molecule_missing": {"Ru(0001)": {"note": "These take the layer as given, though r²SCAN+rVV10 doesn't show it to stay at 150 or 250 or 350 °C.", "not_searched": ["No further reaction was searched, since in the learned potential the precursor reacts freely with the face itself."], "whole_molecule": {"held_by": "bonding of its C to the face's Ru and bonding of its N to the face's Ru", "shortest_distances_Å": {"its N to the face's Ru": 2.13, "its C to the face's Ru": 2.05}, "height_of_its_Si_above_the_undisturbed_layer's_highest_heavy_atom_Å": -1.8, "bader_charge_of_the_bound_molecule_e": -1.67, "binding_energy_eV": {"r²SCAN+rVV10": -3.63, "rev-vdW-DF2": -3.27, "optB88-vdW": -3.31, "spread": "0.36 eV (10%)"}, "vibrations": "estimated", "desorption": {"log10_prefactor_per_second_at_250_C": 22.2, "log10_rate_constant_per_second": {"r²SCAN+rVV10": [-20.8, -12.5, -7.0], "rev-vdW-DF2": [-16.5, -9.1, -4.1], "optB88-vdW": [-17.0, -9.5, -4.4], "spread": [4.3, 3.4, 2.9]}}}, "fastest_reaction_by_r²SCAN+rVV10_at_250_C": {"equation": "Si(NCO)₄ → Si(NCO)₃* + NCO*", "doubts": ["Some of these results are doubtful; see the notes after them."], "sort": "scission of its Si–NCO bond", "lengths_at_its_top_Å": {"Si–N, parting": 2.07}, "vibrations": "estimated", "log10_prefactor_per_second_at_250_C": 12.7, "notes_on_the_results": {"doubts": ["By r²SCAN+rVV10 at 250 °C its product mostly falls back, so its rate rests on the assumed further step, and would be higher if that is quicker, as when its parts move apart on the metal or one of them desorbs.", "Its saddle wasn't followed down to the reactants and the products."]}}}, "SiO₂": {"note": "These take the layer as given, though r²SCAN+rVV10 doesn't show it to stay at 350 °C.", "cell": "1.45 nm², with 137 atoms in the slab and its layer, 1×1 k-points and a cutoff of 540 eV", "whole_molecule": {"held_by": "hydrogen bonding of its O to the face's H", "shortest_distances_Å": {"its O to the face's H": 1.93}, "height_of_its_Si_above_the_undisturbed_layer's_highest_heavy_atom_Å": 0.3, "bader_charge_of_the_bound_molecule_e": -0.03, "binding_energy_eV": {"r²SCAN+rVV10": -0.92, "rev-vdW-DF2": -0.74, "optB88-vdW": -1.1, "HSE06-D3(BJ)": -0.92, "ωB97M-V": -0.97, "spread": "0.36 eV (39%)"}, "vibrations": "estimated", "desorption": {"log10_prefactor_per_second_at_250_C": 17.8, "log10_rate_constant_per_second": {"r²SCAN+rVV10": [8.2, 10.0, 11.3], "rev-vdW-DF2": [10.3, 11.8, 12.7], "optB88-vdW": [6.0, 8.3, 9.8], "HSE06-D3(BJ)": [8.1, 10.0, 11.2], "ωB97M-V": [7.5, 9.5, 10.8], "spread": [4.3, 3.5, 2.9]}}}, "fastest_reaction_by_r²SCAN+rVV10_at_250_C": {"equation": "O–H* + Si(NCO)₄ → O–Si(NCO)₃* + HNCO", "sort": "exchange of its NCO with the face's O–H", "lengths_at_its_top_Å": {"O–H, parting": 1.21, "Si–N, parting": 1.94, "H–N, forming": 1.29, "Si–O, forming": 1.79}, "reaction_energy_with_the_by_product_in_the_gas_eV": {"r²SCAN+rVV10": -0.44, "rev-vdW-DF2": -0.27, "optB88-vdW": -0.53, "HSE06-D3(BJ)": -0.43, "ωB97M-V": -0.51, "spread": "0.26 eV (59%)"}, "desorption_barrier_of_the_by_product_eV": {"r²SCAN+rVV10": 0.48, "rev-vdW-DF2": 0.39, "optB88-vdW": 0.51, "HSE06-D3(BJ)": 0.43, "ωB97M-V": 0.46, "spread": "0.12 eV (25%)"}, "vibrations": "calculated and estimated", "log10_prefactor_per_second_at_250_C": 11.1}, "other_reactions": [{"equation": "O–[C₃H₉Si]* + Si(NCO)₄ → O–Si(NCO)₃* + [C₃H₉Si]NCO, where the inhibitor's group is in square brackets", "r²SCAN+rVV10": {"reaction_energy_with_the_by_product_in_the_gas_eV": -0.17}}]}}, "comparison": {"about": "These are calculated steps on ideal slabs, and no forecast of whether or where a film grows, even where the methods agree. A rule that we built on such steps called 22 of 50 published cases of selective deposition rightly (44%), where always saying “no selectivity” gets 25. What follows comes from the same states as the rates above. The precursor's uptake is how often an empty site gains it for at least a second. Where the bound molecule stays that long, every collision is assumed to count, less any that a calculated saddle before that state turns back. Otherwise it's the collisions times the chance of its likeliest reaction that leaves its central atom there. It has a range where a product can fall back or carry that atom off, or where the whole molecule, if it ignored its neighbours, would fill most sites but leaves within a second, as the further step that uses that state up takes a second or no time. Where r²SCAN+rVV10 has a by-product leave within that second, its calculated exit is the further step, and gives no range. By our own criterion the inhibitor stays where a lone molecule takes the layer's form within 100 s at 100 Pa, and then can't return to the gas within a second. A form that loses an H to a metal, or an acidic one to a bare metallic nitride's N or a metal's adsorbed O (whose hop to the metal is assumed), stays instead unless it's over 0.2 eV uphill in free energy, with that H adsorbed or gone as H₂ at 0.1 Pa, and always where we lack the H's energy. The layer is then taken to be complete, unless heat removes one of its molecules, or takes one over the top of a scission on a metal (other than a β hydrogen's), within a second, which may only thin it, and the precursor then has no rate. Nor has it where a form that wouldn't last crosses such a top, or loses one of two fragments other than H, sooner than it returns to the gas. Otherwise, where no form stays the surface is taken to be clean, though a few molecules may still break there, and where only another form does, whose layer wasn't calculated, the precursor has no rate. A layer is full by our own cut-off on what a further molecule gains, and a missing molecule's site is as it was before the inhibitor came. Further bonds, cross-links and reactions of a molecule's leftover ligands are left out, and only a few sorts of loss were searched. A form that has given off a by-product is assumed not to return, though on a hydroxylated oxide it might, by taking a neighbouring OH's proton.", "the_inhibitor's_fate": {"Ru(0001)": {"note": "These leave out a possible way of decomposing, which wasn't searched.", "r²SCAN+rVV10": ["thins or decomposes", "thins or decomposes", "thins or decomposes"], "rev-vdW-DF2": ["thins or decomposes", "thins or decomposes", "thins or decomposes"], "optB88-vdW": ["thins or decomposes", "thins or decomposes", "thins or decomposes"]}, "SiO₂": {"r²SCAN+rVV10": ["stays", "stays", "is thinned by heat"], "rev-vdW-DF2": ["stays", "stays", "is thinned by heat"], "optB88-vdW": ["stays", "stays", "is thinned by heat"], "HSE06-D3(BJ)": ["stays", "stays", "is thinned by heat"], "ωB97M-V": ["stays", "stays", "is thinned by heat"]}}, "log10_of_the_precursor's_uptake_on_Ru(0001)_over_that_on_SiO₂": {"without the inhibitor": {"r²SCAN+rVV10": [9.9, 9.5, 9.2], "rev-vdW-DF2": [11.0, 10.4, "5.9 to 10.0"], "optB88-vdW": [9.3, "6.6 to 9.1", "3.4 to 8.8"], "spread": [1.7, 3.8, 5.8]}}, "at_250_C": {"the inhibitor": "By r²SCAN+rVV10, on Ru(0001) the inhibitor thins or decomposes, and on SiO₂ it stays. On Ru(0001) heat breaks up a better-held molecule of the layer in very roughly 10^-11 s (C₅H₁₄NSi* → CH₂* + C₄H₁₂NSi*, -0.7 eV), though its fragments may rejoin. What that leaves can differ from the calculated gap. On Ru(0001) H₂O removes a better-held molecule of the layer in about 10^1 s (C₅H₁₄NSi* + H₂O → SiMe₃(NMe₂) + OH*, +0.9 eV), which may only thin it, as it's crowded. What that leaves can differ from the calculated gap. On SiO₂ the inhibitor's own barrier is rough, as its top is no saddle. On SiO₂ heat removes a better-held molecule of the layer in very roughly 10^1 s (C₃H₉OSi* + H* → C₃H₁₀OSi, +2.2 eV), but that uses up the acidic H, and so only thins it. What that leaves can differ from the calculated gap. On SiO₂ one more molecule would still lower the free energy, by about 0.5 eV. On SiO₂ our full layer is denser than most measured trimethylsilyl layers on silica, so a real one may block far less. The film's own surface is like SiO₂, so in this model further doses of the inhibitor would fare on the film as they do there.", "without the inhibitor": "By r²SCAN+rVV10, on Ru(0001) the precursor binds by 2.9 eV and stays, and is assumed to be taken up at every collision, which is an upper limit, as any barrier on its way in is left out. On SiO₂ the precursor is taken up by reacting (O–H* + Si(NCO)₄ → O–Si(NCO)₃* + HNCO), at about 10^-5 s⁻¹. Its calculated uptake is at least tenfold faster on Ru(0001) by all 3 methods."}}}